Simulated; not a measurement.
{"property": "migration barrier, by several methods", "host": "TiO2", "host_structure": "rutile", "defect": "interstitial Cl", "charge": 1, "unpaired_electrons": 0, "definition": "The highest point of the lowest path that was found on which the guest can travel without end in at least one direction, counted from the defect's lowest form (a form is a relaxed local minimum), at a fixed charge and spin. As for diffusion in equilibrium, the path needn't pass through that form, though a guest that starts there has to get out of it first. The guest may take a host atom's site while that atom stays beside it (within 3.3 Å for the lowest form, unless the path has a lower one, and about 4.5 Å on the way, or 0.3 Å more in the larger cell). It leaves out the energy to form the defect, and any trapping at others. That path is r²SCAN's, for travel along [0 0 1]. A rough first look in r²SCAN tried the charges +1 and −1. This one was taken as the lowest of those over part of the gap. It needn't be the stable one at a given Fermi level.", "in_every_method": "The structures are r²SCAN's, in fixed supercells on the host's r²SCAN lattice, and the other methods' values are at those. A method shares the doubts of those that it builds on. There is no zero-point, thermal or spin–orbit term, and the two functionals have no added dispersion term. The values are for supercells with no spin polarisation, and a state with opposite moments on two parts of the defect can be lower. A charged cell has a uniform background, and no correction, which would nearly cancel in a barrier.", "check_against_measurements": "The only measured barriers of interstitials in oxides were of H, Li and He in TiO₂, SnO₂ and In₂O₃. The methods agreed far better with each other than with those. The search can miss a lower form or path, which no later method would mend, and a measured barrier can include trapping or be along a harder direction.", "methods": [{"method": "r²SCAN", "program": "dft", "how": "Plane-wave PAW DFT, on the host's r²SCAN lattice, with the supercell fixed and all atoms free. Forms were relaxed from many starts and joined by climbing-image elastic bands, in r²SCAN at 420 eV, in 72 sites with one mean-value k-point. The search then went on from its low forms and hops in 270 sites with one mean-value k-point. In all it took 145 relaxations and 141 bands in r²SCAN. r²SCAN's barrier is from single points on the deciding structures, at 520 eV with 2×2×2 k-points. Those runs were made earlier, and aren't among the times below.", "known_error": "It missed 5 measured barriers in oxides by 0.42 eV on average (at worst 1.16 too low).", "barrier_eV": 1.0}, {"method": "HSE06", "program": "dft", "how": "r²SCAN's value, plus the change from r²SCAN to HSE06 in self-consistent single points, in 72 sites at 520 eV with one mean-value k-point.", "known_error": "It missed 5 measured barriers in oxides by 0.44 eV on average (at worst 1.17 too low).", "doubts": ["Some of these results are doubtful; see the notes after them."], "barrier_eV": 0.9, "notes_on_the_results": {"doubts": ["r²SCAN's value in the smaller cell, where this and the later corrections are taken, differs from the larger cell's by 0.20 eV."]}}, {"method": "RPA+ on r²SCAN's orbitals", "program": "dft", "how": "r²SCAN's value, plus the change from r²SCAN to exact exchange with random-phase correlation and a local short-range correction, evaluated once on r²SCAN's orbitals. That is for the whole cell of 72 sites at 500 eV, without the cores' correlation, at the one k-point (½, ½, 0).", "known_error": "It missed 5 measured barriers in oxides by 0.47 eV on average (at worst 1.16 too low). Another k-point moved its change by up to 0.24 eV in a test with a small gap, and by 0.03 or less in four others.", "barrier_eV": 1.08, "each_run_with_its_scf": ["10.5 minutes on 32 vCPUs, with 17 GiB", "11.6 minutes on 32 vCPUs, with 17 GiB"]}, {"method": "RPA+ on HSE06's orbitals", "program": "dft", "how": "HSE06's value, plus the change from HSE06 to exact exchange with random-phase correlation and a local short-range correction, evaluated once on HSE06's orbitals. That is for the whole cell of 72 sites at 500 eV, without the cores' correlation, at the one k-point (½, ½, 0).", "known_error": "It missed 5 measured barriers in oxides by 0.47 eV on average (at worst 1.16 too low). Other k-points moved its change by up to 0.05 eV in five hops in Si and Ge.", "barrier_eV": 1.05, "each_run_with_its_scf": ["13.9 minutes on 32 vCPUs, with 23 GiB", "14.1 minutes on 32 vCPUs, with 22 GiB"]}, {"method": "CCSD(T) embedded in RPA+", "program": "dft", "how": "The value in RPA+ on HSE06's orbitals, plus the change when coupled cluster with singles, doubles and perturbative triples replaces it for a region around the defect, in the same cell and at the same k-point. It keeps about 8 to 11 virtual natural orbitals for each occupied one, with an MP2 correction for more. The rest of the crystal stays in RPA+.", "known_error": "It missed 5 measured barriers in oxides by 0.46 eV on average (at worst 1.13 too low). A larger region or more virtual orbitals moved it by up to 0.03 eV in five simple closed-shell hops.", "why_null": "It wasn't run, since a region of whole shells, with all the nearest neighbours of the atoms that change, would have over about 48 occupied orbitals, the limit that was set for these machines' memory.", "barrier_eV": null}], "structures": {"about": "r²SCAN's places in the smaller cell, in Å, of the atoms near the change, at the minimum and then at the saddle, where like atoms are paired by nearness. The saddle needn't lie beside the minimum, so the arrows needn't show a single hop, and an atom's periodic image may be nearer to the guest than the place that is shown.", "unit_cell_ang": [[4.597, 0.0, 0.0], [0.0, 4.597, 0.0], [0.0, 0.0, 2.953]], "supercell_ang": [[9.194, 0.0, 0.0], [0.0, 9.194, 0.0], [4.597, 4.597, 8.86]], "atoms": ["Cl 0.00 0.00 0.00 → 0.18 -0.29 1.26", "O 0.13 1.75 -1.92 → -0.18 -0.26 -0.39", "Ti 1.00 -1.38 1.60 → 0.98 -2.96 1.45", "O -0.97 2.34 -1.22 → -0.58 2.11 -1.45", "O -0.50 -2.56 1.49 → -0.78 -2.66 1.47", "O 1.81 -2.09 3.06 → 1.76 -2.23 2.94", "O 1.76 -2.07 -0.01 → 1.75 -2.25 -0.06", "O 2.26 -4.34 1.50 → 2.31 -4.35 1.47", "Ti 0.93 -1.40 -1.64 → 1.04 -1.21 -1.52", "Ti -1.43 1.25 -2.98 → -1.34 1.15 -2.91", "Ti 0.85 3.52 -1.47 → 0.97 3.54 -1.46", "O 0.02 -0.27 2.93 → -0.05 -0.09 3.28", "Ti -2.02 1.09 0.05 → -1.53 1.22 -0.04", "O 2.35 0.16 1.48 → 2.59 0.16 1.48", "O 1.96 2.65 -3.04 → 1.76 2.52 -2.92", "O 0.02 -4.79 0.03 → 0.11 -4.69 0.08", "O -0.02 -4.85 2.97 → 0.10 -4.69 2.87", "O -0.04 -0.40 -2.98 → 0.00 -0.26 -2.94", "O -2.37 0.24 -1.54 → -2.36 0.28 -1.52", "O 1.73 2.52 0.02 → 1.72 2.46 0.01", "O -0.52 2.03 -4.45 → -0.51 2.07 -4.40", "O -0.49 -2.60 -1.48 → -0.58 -2.63 -1.48", "O -0.68 2.12 1.50 → -0.69 2.23 1.48", "O -2.39 0.21 1.60 → -2.42 0.30 1.48", "O 2.35 0.20 -1.52 → 2.32 0.15 -1.46", "O -0.03 4.30 -2.96 → 0.02 4.34 -2.93", "Ti -1.32 1.13 2.95 → -1.47 1.19 2.98", "Ti 0.83 -1.17 4.47 → 0.93 -1.16 4.34", "Ti 3.19 -3.50 2.97 → 3.39 -3.46 3.01", "Ti 3.10 -3.54 0.03 → 3.42 -3.50 -0.07", "Ti 0.77 -5.84 1.46 → 0.85 -5.94 1.48", "Ti -1.49 -3.46 0.01 → -1.59 -3.54 -0.08", "Ti -1.43 -3.49 2.96 → -1.63 -3.57 2.98", "O 4.02 -2.55 1.47 → 4.09 -2.55 1.47", "Ti 0.96 3.45 -4.44 → 0.91 3.50 -4.39", "O -2.82 -2.05 -0.01 → -2.85 -2.08 -0.02", "O -2.87 2.56 -2.96 → -2.83 2.49 -2.97", "Ti 3.20 1.19 -2.92 → 3.22 1.22 -2.99"]}, "run_times": ["r²SCAN single point, in the DFT code, 2 runs (73 atoms): 5 to 8 s each on 16 vCPUs (AMD EPYC).", "HSE06 single point, in the DFT code, 2 runs (73 atoms): 24 to 32 s each on 16 vCPUs (AMD EPYC).", "RPA+ single point on r²SCAN's orbitals, in the DFT code, 2 runs (73 atoms): 630 to 695 s each on 32 vCPUs (AMD EPYC).", "RPA+ single point on HSE06's orbitals, in the DFT code, 2 runs (73 atoms): 838 to 844 s each on 32 vCPUs (AMD EPYC)."]}